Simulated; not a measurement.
{"series": "the reactions of one N vacancy (at N71, a vacancy of N) in a stack of Si₃N₄ on the polar faces of GaN, by the reagent", "what_changes": "the reagent", "about": "These values are gathered from the members' own records, and the series may have further members that aren't given here. A pair of members is compared in the methods that have both. The methods disagree on it if two put it in opposite orders, each by more than any stated margin, and it's otherwise too close to tell if one is within that margin. Signs are counted likewise. A percentage is null where the mean size is within the margin. Agreement between methods doesn't show that they're right.", "quantities": [{"quantity": "the barrier from the start, in eV", "methods_and_checks": ["Plane-wave PAW DFT, with waves that fade out about a cutoff of 510 eV and end at 561, the one k-point (¼, ¼, ¼) and 0.01 eV of Gaussian smearing. A learned potential proposed each route, and r²SCAN and HSE06 each relaxed its ends and its elastic band, unless a member's note says otherwise. The other hybrids are single points on HSE06's path, and the other functionals on r²SCAN's. Each member has its own lowest route, so the partner atoms can differ, as well as what the series changes. A route has a start and an end. Each is this route's own local minimum, with the reactants or the products side by side, and their lowest form can lie well under it. Against 10 measured activation energies of H₂'s reaction with dangling bonds and of the H's loss, with zero-point terms, HSE06 was 0.35 eV off on average (16% of their size). That missed our marks, but beat predicting no change between like cases. The others' mean misses were: HISS 0.36 eV (17%), r²SCAN 0.39 eV (18%). At the Si and Ge of a channel, its barriers counted from H₂ in the gas were on average 0.33 eV too low (21%), and its energies to free an H atom 0.48 eV too high (18%). Some of the measured barriers count from H₂ dissolved in the oxide, which could move that first error by 0.1 eV (6%) either way. Those are all in Si, SiGe, SiC or SiO₂, and no other material's, passivant's or step's energy was checked."], "members": [{"member": "H that leaves", "note": "The step is H in the N vacancy → the vacancy + H on a nearby anion, in a cell of charge +2. In r²SCAN another route's end, with the products placed otherwise, lies 0.24 eV under this one's, so the barrier from there is that much higher.", "HSE06": 2.37, "HISS": 2.62, "r²SCAN": 2.28}, {"member": "H₂", "note": "The step is the N vacancy + H₂ → 2 H on its cations, in a cell of charge +1. In HSE06 and r²SCAN the start's H₂ is stretched, so it is bound to the site and not free. In HSE06 the start lies under 0.03 eV below the top, and so is hardly a minimum. In r²SCAN the program warned that the band's barrier is doubtful. In r²SCAN no point of the path is higher than its start, which stands for the top.", "HSE06": 0.03, "HISS": 0.04, "r²SCAN": 0.0}], "agreement": {"margin": 0.05, "all methods": {"on_each_member's_sign": {"agree": 1, "disagree": 0, "too_close_to_tell": 1}, "on_each_pair's_order": {"agree": 1, "disagree": 0}}, "HISS against HSE06": {"on_each_member's_sign": {"agree": 1, "disagree": 0, "too_close_to_tell": 1}, "on_each_pair's_order": {"agree": 1, "disagree": 0}, "mean_difference": 0.13, "mean_absolute_difference_as_percent_of_the_mean_size": 10.8, "mean_absolute_difference_in_changes_between_members_as_percent_of_their_mean_size": 10.3}, "r²SCAN against HSE06": {"on_each_member's_sign": {"agree": 1, "disagree": 0, "too_close_to_tell": 1}, "on_each_pair's_order": {"agree": 1, "disagree": 0}, "mean_difference": -0.06, "mean_absolute_difference_as_percent_of_the_mean_size": 5.0, "mean_absolute_difference_in_changes_between_members_as_percent_of_their_mean_size": 2.6}}}, {"quantity": "the reverse barrier, in eV", "methods_and_checks": ["Plane-wave PAW DFT, with waves that fade out about a cutoff of 510 eV and end at 561, the one k-point (¼, ¼, ¼) and 0.01 eV of Gaussian smearing. A learned potential proposed each route, and r²SCAN and HSE06 each relaxed its ends and its elastic band, unless a member's note says otherwise. The other hybrids are single points on HSE06's path, and the other functionals on r²SCAN's. Each member has its own lowest route, so the partner atoms can differ, as well as what the series changes. A route has a start and an end. Each is this route's own local minimum, with the reactants or the products side by side, and their lowest form can lie well under it. Against 10 measured activation energies of H₂'s reaction with dangling bonds and of the H's loss, with zero-point terms, HSE06 was 0.35 eV off on average (16% of their size). That missed our marks, but beat predicting no change between like cases. The others' mean misses were: HISS 0.36 eV (17%), r²SCAN 0.39 eV (18%). At the Si and Ge of a channel, its barriers counted from H₂ in the gas were on average 0.33 eV too low (21%), and its energies to free an H atom 0.48 eV too high (18%). Some of the measured barriers count from H₂ dissolved in the oxide, which could move that first error by 0.1 eV (6%) either way. Those are all in Si, SiGe, SiC or SiO₂, and no other material's, passivant's or step's energy was checked."], "members": [{"member": "H that leaves", "note": "The step is H in the N vacancy → the vacancy + H on a nearby anion, in a cell of charge +2. In r²SCAN another route's end, with the products placed otherwise, lies 0.24 eV under this one's, so the barrier from there is that much higher.", "HSE06": 1.26, "HISS": 1.38, "r²SCAN": 1.16}, {"member": "H₂", "note": "The step is the N vacancy + H₂ → 2 H on its cations, in a cell of charge +1. In HSE06 and r²SCAN the start's H₂ is stretched, so it is bound to the site and not free. In HSE06 the start lies under 0.03 eV below the top, and so is hardly a minimum. In r²SCAN the program warned that the band's barrier is doubtful. In r²SCAN no point of the path is higher than its start, which stands for the top.", "HSE06": 1.86, "HISS": 2.08, "r²SCAN": 1.86}], "agreement": {"margin": 0.05, "all methods": {"on_each_member's_sign": {"agree": 2, "disagree": 0}, "on_each_pair's_order": {"agree": 1, "disagree": 0}}, "HISS against HSE06": {"on_each_member's_sign": {"agree": 2, "disagree": 0}, "on_each_pair's_order": {"agree": 1, "disagree": 0}, "mean_difference": 0.17, "mean_absolute_difference_as_percent_of_the_mean_size": 10.9, "mean_absolute_difference_in_changes_between_members_as_percent_of_their_mean_size": 16.7}, "r²SCAN against HSE06": {"on_each_member's_sign": {"agree": 2, "disagree": 0}, "on_each_pair's_order": {"agree": 1, "disagree": 0}, "mean_difference": -0.05, "mean_absolute_difference_as_percent_of_the_mean_size": 3.2, "mean_absolute_difference_in_changes_between_members_as_percent_of_their_mean_size": 16.7}}}, {"quantity": "the reaction energy, in eV", "methods_and_checks": ["Plane-wave PAW DFT, with waves that fade out about a cutoff of 510 eV and end at 561, the one k-point (¼, ¼, ¼) and 0.01 eV of Gaussian smearing. A learned potential proposed each route, and r²SCAN and HSE06 each relaxed its ends and its elastic band, unless a member's note says otherwise. The other hybrids are single points on HSE06's path, and the other functionals on r²SCAN's. Each member has its own lowest route, so the partner atoms can differ, as well as what the series changes. A route has a start and an end. Each is this route's own local minimum, with the reactants or the products side by side, and their lowest form can lie well under it. Against 10 measured activation energies of H₂'s reaction with dangling bonds and of the H's loss, with zero-point terms, HSE06 was 0.35 eV off on average (16% of their size). That missed our marks, but beat predicting no change between like cases. The others' mean misses were: HISS 0.36 eV (17%), r²SCAN 0.39 eV (18%). At the Si and Ge of a channel, its barriers counted from H₂ in the gas were on average 0.33 eV too low (21%), and its energies to free an H atom 0.48 eV too high (18%). Some of the measured barriers count from H₂ dissolved in the oxide, which could move that first error by 0.1 eV (6%) either way. Those are all in Si, SiGe, SiC or SiO₂, and no other material's, passivant's or step's energy was checked."], "members": [{"member": "H that leaves", "note": "The step is H in the N vacancy → the vacancy + H on a nearby anion, in a cell of charge +2. In r²SCAN another route's end, with the products placed otherwise, lies 0.24 eV under this one's, so the barrier from there is that much higher.", "HSE06": 1.11, "HISS": 1.25, "r²SCAN": 1.12}, {"member": "H₂", "note": "The step is the N vacancy + H₂ → 2 H on its cations, in a cell of charge +1. In HSE06 and r²SCAN the start's H₂ is stretched, so it is bound to the site and not free. In HSE06 the start lies under 0.03 eV below the top, and so is hardly a minimum. In r²SCAN the program warned that the band's barrier is doubtful. In r²SCAN no point of the path is higher than its start, which stands for the top.", "HSE06": -1.83, "HISS": -2.04, "r²SCAN": -1.86}], "agreement": {"margin": 0.05, "all methods": {"on_each_member's_sign": {"agree": 2, "disagree": 0}, "on_each_pair's_order": {"agree": 1, "disagree": 0}}, "HISS against HSE06": {"on_each_member's_sign": {"agree": 2, "disagree": 0}, "on_each_pair's_order": {"agree": 1, "disagree": 0}, "mean_difference": -0.035, "mean_absolute_difference_as_percent_of_the_mean_size": 11.9, "mean_absolute_difference_in_changes_between_members_as_percent_of_their_mean_size": 11.9}, "r²SCAN against HSE06": {"on_each_member's_sign": {"agree": 2, "disagree": 0}, "on_each_pair's_order": {"agree": 1, "disagree": 0}, "mean_difference": -0.01, "mean_absolute_difference_as_percent_of_the_mean_size": 1.4, "mean_absolute_difference_in_changes_between_members_as_percent_of_their_mean_size": 1.4}}}]}